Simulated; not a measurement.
{"formula": "Cu4Sb", "space_group": "I4/m", "property": "optical response and colour of a metal", "method": {"name": "r²SCAN", "program": "dft", "known_error": "In our tests on 21 metals, its reflectance near 633 nm missed the measured one by 4 percentage points in the median, but by 19 to 28 in copper, TiN and AuAl₂, and in an earlier test by 38 in VN."}, "notes": ["The spectrum is that of independent particles, without local fields or spin–orbit coupling. The free electrons' damping isn't calculated, but taken as 0.1 eV. The transitions between bands are smeared by 0.1 eV, and their lifetimes, which would smooth peaks and dips, are left out.", "A reflectance is a flat surface's at normal incidence, and the colour is that of its mirror reflection in daylight. They and ε are means over polarisations. The film is free-standing and has that mean ε, and the sunlight is AM1.5G. The sphere is far smaller than the wavelength, and a value for a range is a mean over photon energy.", "r²SCAN puts the filled d bands of Cu too high, so any transitions from them begin too low, in a true metal by some tenths of an eV.", "The lowest plasmon is taken as the first energy at which ε₁ rises through zero with an ε₂ under 2, or under 5 if that zero is sharp. The strongest peak of energy loss can lie far higher. Over 8 eV ε₁ often grazes zero, so the plasmon can be many eV wide, and another zero could have counted. Its energy hasn't been tested against measurement."], "values": {"unscreened_plasma_energy_of_free_electrons_eV": 6.95, "least_unscreened_plasma_energy_over_polarisations_eV": 6.65, "polarisation_of_plasmon_and_onset": "none, as they are those of the mean ε", "lowest_plasmon_eV": 15.99, "interband_onset_eV": null, "reflectance_percent": {"450 nm": 59, "550 nm": 66, "633 nm": 66, "650 nm": 66}, "permittivity_at_633_nm": {"ε1": -11, "ε2": 20}, "interband_ε2": {"0.5 eV": 42, "0.75 eV": 35, "1 eV": 32, "1.25 eV": 29, "1.5 eV": 22, "2 eV": 19, "3 eV": 11, "5 eV": 8.0}, "plasmonic_quality_−ε1/ε2_at_633_nm": 0.55, "colour_CIELAB": {"L*": 85, "a*": -1, "b*": 5, "C*": 6}, "sunlight_absorbed_by_an_opaque_piece_percent": 30, "daylight_through_a_10_nm_film_percent": 23, "width_of_hyperbolic_range_eV": 0.0, "absorption_of_a_small_sphere_in_water_um2_per_um3": {"400 to 700 nm": 18, "700 to 1350 nm": 4.0}, "mean_interband_ε2_from_800_to_2500_nm": 31}, "structure": {"cell": {"a": 6.043, "c": 3.774}, "sites": [["Cu", "8h", 0.1864, 0.4029, 0], ["Sb", "2a", 0, 0, 0]], "relaxed_in": "r²SCAN", "starting_structure": "a calculated one from the Alexandria database"}, "ground_state": {"method": "r²SCAN", "program": "dft", "energy_above_hull_meV_per_atom": 104, "magnetic_order": "none"}, "notes_on_the_results": {"notes": ["The free electrons' plasma energy is 6.95 eV (7.1 across c and 6.6 along c). With the transitions between bands, the lowest plasmon lies at 15.99 eV, where the mean ε₁ rises through zero and ε₂, with the free electrons' part, is 0.73.", "The mean ε₂ of the transitions between bands is already over 1 at 0.3 eV, the lowest energy that is looked at, so no onset is given. A clear window, in which it stays under 1 just above the plasmon, is looked for only where the plasmon lies under 5 eV.", "At 633 nm, depending on the polarisation, it reflects 66% across c and 68% along c, a contrast of 2 points.", "The absorption of a small sphere of it in water has no strong, clear peak between 0.5 and 5 eV, but rises to 62 μm² per μm³ by 5 eV. The sphere's plasmon needs ε₁ near −3.5 and a small ε₂."]}, "run_times": {"this_property": ["r²SCAN single point with independent-particle optics (5 atoms, 864 k-points, 432-point k-mesh for the optics, 69 bands, k·p interpolation between the k-points): 42 s on 4 vCPUs (Intel Xeon)."]}}